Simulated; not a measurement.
{"formula": "LaCo2Al5", "space_group": "Immm", "property": "Bader charges", "method": {"name": "r²SCAN, with Bader's analysis of the density", "program": "our DFT code", "known_error": "In our tests on over 100 crystals, our DFT code's and VASP's mean charges of an element differed by 0.01 e in the median, and by about 0.3 e at most, in perchlorates, where our DFT code's match a calculation with all the electrons."}, "notes": ["Sites are numbered by element in the order of the structure's list, and are given only where an element's atoms differ by 0.05 e or more.", "A Bader charge is not an oxidation state: in a salt it's usually smaller, and in an alloy it also counts how the atoms share the space.", "Our own script averages the atoms' charges, and gives any maximum of the density on a bond between two like atoms of a non-metal or metalloid to those atoms.", "Electrons between the atoms, as in an electride, count as an atom's unless the density has a maximum there.", "The remaining notes are on the crystal's structure and ground state.", "r²SCAN puts the magnetic metals Cr, Fe and Co too low in energy beside many of their compounds, so one that has been made can seem unstable, most of all where that element is among its competing phases."], "structure": {"cell": {"a": 3.988, "b": 7.027, "c": 9.651}, "sites": [["La", "2a", 0, 0, 0], ["Co", "4j", 0.5, 0, 0.2654], ["Al", "2d", 0.5, 0, 0.5], ["Al", "8l", 0, 0.1882, 0.3351]], "relaxed_in": "r²SCAN", "starting_structure": "a calculated one from the Alexandria database"}, "values": {"mean_charges_e": {"La": 1.44, "Co": -3.8, "Al": 1.23}, "charges_of_unlike_sites_e": {"Al1": 1.39, "Al2": 1.19}, "mean_basin_volumes_Å3": {"La": 22.4, "Co": 29.5, "Al": 10.8}}, "ground_state": {"method": "r²SCAN", "program": "our DFT code", "energy_above_hull_meV_per_atom": 40, "magnetic_order": "none"}, "run_times": {"this_property": ["Our DFT code, r²SCAN single point with Bader charges (8 atoms, 675 k-points): 28 s on 4 vCPUs (AMD EPYC)."]}}